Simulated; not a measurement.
{"formula": "KBSe4", "space_group": "C2/c", "property": "electric field gradients and quadrupole couplings", "method": {"name": "r²SCAN+rVV10", "program": "dft", "known_error": "In our tests on 74 crystals, 83 quadrupole couplings of various elements lay typically 10% from the measured ones, and within 25% four times in five, though small ones can be far off."}, "notes": ["The gradients are for atoms at rest. Vzz is the tensor's principal value of largest size. A coupling is the size of eQVzz/h, for the isotope's tabulated quadrupole moment Q (Stone, IAEA, INDC(NDS)-0833, 2021). A site's number counts its element's sites in the structure's order.", "The remaining notes are on the crystal's structure and ground state.", "The gap in r²SCAN+rVV10 is typically 20 to 30% too narrow, by our tests."], "caution": "Some of these results are doubtful; see the notes after them.", "values": {"sites": {"K": {"Vzz_1e21_V_per_m2": 0.88, "asymmetry": 0.28, "isotope": "39K", "quadrupole_coupling_size_MHz": 1.28, "highest_NQR_line_MHz": 0.647}, "B": {"Vzz_1e21_V_per_m2": 0.29, "asymmetry": 0.23, "Vzz_axis": "along c", "isotope": "11B", "quadrupole_coupling_size_MHz": 0.281, "highest_NQR_line_MHz": 0.142}, "Se1": {"Vzz_1e21_V_per_m2": -45.4, "asymmetry": 0.98}, "Se2": {"Vzz_1e21_V_per_m2": 55.9, "asymmetry": 0.83}}}, "structure": {"cell": {"a": 7.373, "b": 14.198, "c": 7.406, "beta": 121.86}, "sites": [["K", "4e", 0, 0.1513, 0.25], ["B", "4e", 0, 0.4632, 0.25], ["Se", "8f", 0.1239, 0.3664, 0.1371], ["Se", "8f", 0.257, 0.4615, 0.9692]], "relaxed_in": "r²SCAN+rVV10", "starting_structure": "a calculated one from the Alexandria database"}, "ground_state": {"method": "r²SCAN+rVV10", "program": "dft", "energy_above_hull_meV_per_atom": 48, "magnetic_order": "none"}, "notes_on_the_results": {"notes": ["By Löwdin's projections, B's p orbital along the axis of Vzz holds 0.78 electrons, and the two across it 0.81 each on average. These counts move charge from anions to cations, so they compare only between sites with like neighbours, and to about 0.03 electron. In our tests an imbalance of under 0.2 electron followed the gradient poorly.", "Where the asymmetry is near 1, Vzz's sign and axis say little."]}, "run_times": {"this_property": ["r²SCAN+rVV10 single point with electric field gradients (12 atoms, 120 k-points): 16 s on 16 vCPUs (Intel Xeon).", "r²SCAN+rVV10 single point (12 atoms, 120 k-points): 19 s on 16 vCPUs (Intel Xeon).", "Together these used 9.3 vCPU-minutes."]}}